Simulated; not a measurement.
{"formula": "NiIrSe4", "space_group": "P2/m", "property": "orbital make-up of the electronic states", "method": {"name": "r²SCAN+rVV10, with Löwdin's projections of the states", "program": "our DFT code", "known_error": "In our tests on 61 crystals, our DFT code and VASP agreed within 0.05 eV on a centre and 1 point on a share nine times in ten, but another choice of orbitals often changes a share by 10 to 60% of itself, and typically moves a centre by 0.1 eV, or by 0.3 for an early metal's d and 0.7 for a metal's p."}, "notes": ["Our DFT code projects the states on free atoms' orbitals, made orthogonal by Löwdin's method, and our own script averages over energy, so counts and shares are approximate.", "A shell's centre is the mean energy of the middle 80% of its filled states, over all its element's atoms, and its marks are the means around their 10% and 90% points. Its count includes its share of the bonds, so a formally empty shell has one too.", "Energies are from the Fermi level, and states are counted down to −12 eV, or −17 for Se 4p. A shell may have gaps between its marks, so its centre is a mean and needn't be a level. Weight in a distant band can pull a mark far out, and the centre too.", "Densities of states are of both spins, and are converged to about 5%, except beside narrow peaks and in dips. Those at the Fermi level are averaged over about 0.1 eV, so beside a steep edge they take in its tail.", "The rest of the states lies in shells that aren't named, such as most elements' outer s, or in no orbital, as between the atoms. Most metals' empty p shells aren't projected on, so their neighbours' counts and shares take in part of that weight.", "These states are calculated without spin–orbit coupling, which would split Ir 5d and Se 4p."], "structure": {"cell": {"a": 5.013, "b": 3.647, "c": 6.236, "beta": 92.13}, "sites": [["Ni", "1a", 0, 0, 0], ["Ir", "1f", 0, 0.5, 0.5], ["Se", "2m", 0.2666, 0, 0.347], ["Se", "2n", 0.2349, 0.5, 0.8533]], "relaxed_in": "r²SCAN+rVV10", "starting_structure": "a calculated one from the Alexandria database"}, "values": {"filled_shells": {"Ni 3d": {"electrons_per_atom": 8.6, "centre_eV": -2.42, "lower_mark_eV": -4.2, "upper_mark_eV": -1.3}, "Ir 5d": {"electrons_per_atom": 7.6, "centre_eV": -2.9, "lower_mark_eV": -5.5, "upper_mark_eV": -0.8}, "Se 4p": {"electrons_per_atom": 4.3, "centre_eV": -3.65, "lower_mark_eV": -6.1, "upper_mark_eV": -0.8}}, "states_at_the_fermi_level_per_eV_per_atom": 0.33, "mean_states_per_eV_per_atom_in_ranges_from_the_fermi_level": {"−1.5 to 0 eV": 0.76, "−0.3 to 0 eV": 0.41, "0 to 0.3 eV": 0.31, "0 to 1.5 eV": 0.43}, "shares_at_the_fermi_level_percent": {"Se 4p": 60, "Ir 5d": 18, "Ni 3d": 17, "the rest": 5}, "states_at_the_fermi_level_per_eV_per_atom_of_its_element": {"Ni 3d": 0.33, "Ir 5d": 0.37, "Se 4p": 0.3}}, "ground_state": {"method": "r²SCAN+rVV10", "program": "our DFT code", "energy_above_hull_meV_per_atom": 30, "magnetic_order": "none"}, "notes_on_the_results": {"notes": ["Within 1.5 eV of the Fermi level the density of states, per eV and atom and averaged over about 0.1 eV, is highest (1.20) at the lower end of that range. Within 1.5 eV of the Fermi level it is lowest (0.27) at +0.50 eV."]}, "run_times": {"this_property": ["Our DFT code, r²SCAN+rVV10 single point with density of states (6 atoms, 420 k-points, 2,574-point k-mesh for the density of states): 25 s on 16 vCPUs (AMD EPYC)."]}}